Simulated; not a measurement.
{"formula": "LiSiBO4", "space_group": "I-4", "property": "phonon spectrum", "method": {"name": "harmonic phonons by finite displacements in r²SCAN", "program": "The DFT code for the forces and phonopy 4.13 for the interpolation, with our own scripts for the force constants and sums", "known_error": "In our tests of r²SCAN on insulators without moments, the highest optical frequency at Γ, without any longitudinal shift, was typically 1.3% from the measured one (91 crystals) and the entropy at 298 K 1.2% (62), with nine in ten within about 6 and 4%, but one soft polar mode was 30% too low."}, "notes": ["The force constants are from frozen waves at 10 distinct wavevectors, on a superlattice that is at least 12 Å across.", "The LO–TO splitting is from Born charges and ε∞ found by perturbation theory with r²SCAN.", "The optical frequencies at Γ are without the shift of the longitudinal modes.", "The sums over the modes are given whether or not the crystal survives to each temperature, and leave out anharmonicity and thermal expansion.", "An instability between the calculated wavevectors could be missed, as could a weak one to a uniform strain.", "The Debye temperature is that of a Debye spectrum with the same mean frequency, and can lie far from the usual one, which rests on the sound waves.", "The dispersion's lines are in the reciprocal axes of the conventional cell, and run from Γ up to the wave that doubles the primitive cell. A point with * is interpolated, which is least sure for the lowest branches, and can make a real mode imaginary. At ζ = 0 the longitudinal modes have their shift for that direction.", "Wavevectors q are in the reciprocal axes of the conventional cell.", "The remaining notes are on the crystal's structure and ground state.", "The gap in r²SCAN is typically 20 to 30% too narrow, by our tests."], "values": {"has_imaginary_modes": false, "highest_frequency_cm-1": 1182, "optical_frequencies_at_gamma_cm-1": [273, 273, 287, 406, 406, 455, 521, 522, 600, 600, 609, 891, 919, 919, 939, 961, 961, 1003], "highest_longitudinal_frequency_at_gamma_cm-1": 1182, "frequencies_at_zone_boundary_cm-1": {"q = (1/2, 0, 1/2)": [110, 145, 269, 292, 323, 333, 374, 397, 416, 473, 515, 551, 596, 630, 868, 914, 943, 960, 965, 1089, 1123], "q = (0, 0, 1)": [151, 151, 242, 330, 330, 358, 378, 413, 413, 503, 503, 517, 523, 665, 799, 950, 950, 1004, 1004, 1096, 1128], "q = (1/2, 1/2, 0)": [187, 191, 236, 290, 293, 323, 350, 413, 420, 464, 477, 529, 600, 704, 831, 926, 949, 966, 973, 1098, 1102]}, "dispersion_cm-1": {"(ζ, 0, 0)": {"ζ = 0": [0, 0, 0, 273, 278, 287, 406, 443, 455, 521, 522, 601, 609, 636, 891, 919, 924, 939, 961, 1003, 1182], "ζ = 1/4*": [96, 107, 150, 252, 282, 315, 402, 415, 437, 503, 518, 592, 611, 636, 889, 897, 928, 954, 962, 1034, 1169], "ζ = 1/2": [143, 209, 230, 274, 308, 323, 359, 399, 410, 486, 506, 575, 597, 642, 836, 929, 935, 961, 992, 1075, 1135], "ζ = 3/4*": [149, 200, 252, 298, 313, 342, 375, 397, 426, 478, 503, 542, 562, 654, 801, 945, 949, 984, 1016, 1092, 1119], "ζ = 1": [151, 151, 242, 330, 330, 358, 378, 413, 413, 503, 503, 517, 523, 665, 799, 950, 950, 1004, 1004, 1096, 1128]}, "(ζ, ζ, 0)": {"ζ = 0": [0, 0, 0, 273, 278, 287, 406, 443, 455, 521, 522, 601, 609, 636, 891, 919, 924, 939, 961, 1003, 1182], "ζ = 1/8*": [74, 77, 107, 256, 283, 304, 404, 424, 448, 504, 527, 594, 603, 652, 891, 907, 928, 940, 960, 1020, 1175], "ζ = 1/4": [136, 147, 186, 247, 296, 318, 396, 399, 429, 468, 531, 568, 601, 677, 865, 914, 937, 947, 962, 1050, 1156], "ζ = 3/8*": [171, 193, 223, 260, 294, 331, 377, 409, 416, 435, 523, 533, 601, 697, 840, 924, 944, 960, 968, 1075, 1128], "ζ = 1/2": [187, 191, 236, 290, 293, 323, 350, 413, 420, 464, 477, 529, 600, 704, 831, 926, 949, 966, 973, 1098, 1102]}, "(0, 0, ζ)": {"ζ = 0": [0, 0, 0, 273, 273, 327, 406, 406, 455, 522, 584, 601, 601, 613, 891, 919, 919, 961, 961, 1003, 1167], "ζ = 1/4*": [68, 68, 99, 276, 276, 314, 407, 407, 457, 516, 582, 588, 588, 618, 873, 930, 930, 962, 962, 1019, 1163], "ζ = 1/2": [120, 120, 196, 283, 289, 289, 410, 410, 451, 511, 556, 556, 564, 637, 839, 947, 947, 972, 972, 1050, 1154], "ζ = 3/4*": [145, 145, 254, 288, 315, 315, 412, 412, 425, 513, 521, 521, 537, 656, 810, 950, 950, 994, 994, 1080, 1139], "ζ = 1": [151, 151, 242, 330, 330, 358, 378, 413, 413, 503, 503, 517, 523, 665, 799, 950, 950, 1004, 1004, 1096, 1128]}}, "density_of_states": {"bin_width_cm-1": 100, "percent_of_modes": [1, 8, 12, 13, 14, 11, 7, 0, 5, 18, 5, 5]}, "mean_frequency_cm-1": 586, "mean_frequency_by_element_cm-1": {"Li": 365, "Si": 602, "B": 851, "O": 570}, "debye_temperature_of_the_mean_frequency_K": 1124, "widest_gap_cm-1": 93, "branch_groups": [{"branches": 14, "range_cm-1": [0, 704], "kinetic_energy_percent": {"O": 60, "Li": 21, "Si": 14}}, {"branches": 7, "range_cm-1": [797, 1182], "kinetic_energy_percent": {"O": 51, "B": 34, "Si": 15}}], "zero_point_energy_meV_per_atom": 108.9, "vibrational_free_energy_meV_per_atom": {"50 K": 109, "100 K": 108, "200 K": 105, "298 K": 96, "600 K": 43, "1000 K": -78}, "vibrational_entropy_J_per_K_mol_atoms": {"50 K": 0.2, "100 K": 1.6, "200 K": 6.0, "298 K": 10.7, "600 K": 23.0, "1000 K": 34.3}, "isochoric_heat_capacity_J_per_K_mol_atoms": {"50 K": 0.8, "100 K": 3.6, "200 K": 9.6, "298 K": 14.0, "600 K": 20.7, "1000 K": 23.2}, "isochoric_specific_heat_at_298_K_J_per_g_K": 0.895, "mean_on_site_force_constant_N_per_m": {"Li": 60, "Si": 765, "B": 509, "O": 393}, "rms_displacement_along_one_axis_at_298_K_Å": {"Li": 0.112, "Si": 0.059, "B": 0.066, "O": 0.073}, "rms_displacement_along_one_axis_at_0_K_Å": {"Li": 0.086, "Si": 0.039, "B": 0.05, "O": 0.052}, "rms_displacement_by_axis_at_298_K_Å": {"Li": {"c": 0.135, "perpendicular to c": 0.099}, "Si": {"c": 0.06, "perpendicular to c": 0.058}, "B": {"c": 0.066, "perpendicular to c": 0.065}, "O": {"c": 0.078, "perpendicular to c": 0.071}}}, "structure": {"cell": {"a": 4.391, "c": 6.829}, "sites": [["Li", "2a", 0, 0, 0], ["Si", "2b", 0, 0, 0.5], ["B", "2c", 0, 0.5, 0.25], ["O", "8g", 0.1552, 0.2719, 0.3719]], "relaxed_in": "r²SCAN", "starting_structure": "a calculated one from the Materials Project"}, "ground_state": {"method": "r²SCAN", "program": "dft", "energy_above_hull_meV_per_atom": 0, "magnetic_order": "none"}, "notes_on_the_results": {"notes": ["The zone's boundary is listed only where a wave doubles the cell. The softest mode there has 60% of its kinetic energy on O, 23% on Si and 10% on Li."]}, "run_times": {"this_property": ["r²SCAN single point, 117 runs: from 5 s (7 atoms, 128 k-points) to 17 s (28 atoms, 32 k-points) on 4 vCPUs (AMD EPYC), summing to 25 min.", "r²SCAN DFPT permittivity and Born charges with their ground state (7 atoms, 128 k-points, further k-points of its own for the field's response): 10 s on 4 vCPUs (AMD EPYC).", "phonopy, phonon spectrum and thermal properties from given force constants (7 atoms): 5 s on 4 vCPUs (Intel Xeon).", "phonopy, phonon density of states from given force constants (7 atoms): 4 s on 4 vCPUs (Intel Xeon).", "phonopy, phonon dispersion from given force constants (7 atoms): 1 s on 4 vCPUs (Intel Xeon).", "Together these used 1.7 vCPU-hours."]}}